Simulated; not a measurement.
{"formula": "YOsB4", "space_group": "Pbam", "property": "relaxed structure and formation energy", "method": {"name": "r²SCAN", "program": "dft", "known_error": "On alloys and other crystals with few anions or none in our tests, it missed measured formation enthalpies by 0.05 eV per atom and volumes by 1.5% on average. Its competing phases and elements may have used one too. Put on one zero, their energies agreed within 0.13 meV per atom in nine of ten, but about one magnetic run in fifty ended in another state."}, "notes": ["A learned potential took the relaxation's first steps, and DFT finished it. No distortion of lower symmetry was looked for, except any that an order of spins or orbitals brings, so the crystal may be unstable against one.", "The values with spin–orbit coupling rest on a further run, with no atom moved. All the others leave it out.", "The hull is built from a list of measured and predicted phases of these elements, in the same method. Most of those were relaxed by a learned potential and then loosely by DFT, which in a few left the potential's cell as it was.", "In our tests the cohesive energies of 22 transition metals missed by 0.4 eV per atom on average, and a compound carries its elements' errors in proportion.", "The states at the Fermi level are averaged over about 0.1 eV.", "A label such as B1 counts that element's sites, in the structure's order.", "The formation energy is relative to hcp Y (ferromagnetic in r²SCAN, unlike the real metal; the moments lower it by about 40 meV per atom), hcp Os and α-rhombohedral B.", "Our list of phases has no other structure of this formula, so none was compared."], "values": {"formation_energy_eV_per_atom": -0.631, "energy_above_hull_meV_per_atom": 0, "cohesive_energy_eV_per_atom": 6.8, "band_gap_eV": 0.0, "states_at_fermi_level_per_eV_per_atom": 0.14, "unenhanced_sommerfeld_coefficient_mJ_per_K2_per_mol_of_atoms": 0.32, "density_g_per_cm3": 8.74, "volume_Å3_per_atom": 10.2, "magnetic_order": "none", "formation_energy_with_spin_orbit_eV_per_atom": -0.626, "band_gap_with_spin_orbit_eV": 0.0, "states_at_fermi_level_with_spin_orbit_per_eV_per_atom": 0.14, "dimensions_of_bonding": 3, "is_polar": false, "nearest_neighbours_Å": {"B–B": 1.71, "Os–B": 2.25, "Y–B": 2.65}, "neighbours": {"Y": "14 B at 2.65 to 2.77 Å, 4 Os at 2.96 to 3.13 Å and 2 Y at 3.57 Å", "Os": "10 B at 2.25 to 2.41 Å, 1 Os at 2.73 Å and 4 Y at 2.96 to 3.13 Å", "B1": "3 B (1 at 1.74, 1 at 1.81 and 1 at 1.87 Å), 2 Os at 2.33 Å and 4 Y (2 at 2.71 and 2 at 2.77 Å)", "B2": "3 B (1 at 1.71 and 2 at 1.74 Å), 4 Os (2 at 2.40 and 2 at 2.41 Å) and 2 Y at 2.65 Å", "B3": "3 B (1 at 1.74, 1 at 1.77 and 1 at 1.85 Å), 2 Os at 2.34 Å and 4 Y (2 at 2.74 and 2 at 2.76 Å)", "B4": "3 B (1 at 1.81, 1 at 1.85 and 1 at 1.87 Å), 2 Os at 2.25 Å and 4 Y (2 at 2.73 and 2 at 2.77 Å)"}, "lowest_mixture_of_other_formulas": [{"formula": "Y2OsB6", "space_group": "Pbam", "share_of_atoms": 0.6, "formation_energy_eV_per_atom": -0.712, "structure_is_from": "the Materials Project"}, {"formula": "Os3B4", "space_group": "P6_3/mmc", "share_of_atoms": 0.233, "formation_energy_eV_per_atom": -0.278, "structure_is_from": "our own calculations"}, {"formula": "YB4", "space_group": "P4/mbm", "share_of_atoms": 0.167, "formation_energy_eV_per_atom": -0.66, "structure_is_from": "the Materials Project"}], "energy_above_that_mixture_meV_per_atom": -29}, "structure": {"cell": {"a": 5.957, "b": 11.527, "c": 3.566}, "sites": [["Y", "4g", 0.1281, 0.1501, 0], ["Os", "4g", 0.1407, 0.4066, 0], ["B", "4h", 0.025, 0.691, 0.5], ["B", "4h", 0.1121, 0.5466, 0.5], ["B", "4h", 0.137, 0.97, 0.5], ["B", "4h", 0.2116, 0.8146, 0.5]], "relaxed_in": "r²SCAN", "before_relaxation": {"source": "a calculated one from the Materials Project", "space_group": "Pbam", "cell": {"a": 5.963, "b": 11.537, "c": 3.568}, "sites": [["Y", "4g", 0.1282, 0.15, 0], ["Os", "4g", 0.1409, 0.4064, 0], ["B", "4h", 0.025, 0.6911, 0.5], ["B", "4h", 0.1122, 0.5466, 0.5], ["B", "4h", 0.1369, 0.97, 0.5], ["B", "4h", 0.2114, 0.8145, 0.5]]}}, "notes_on_the_results": {"notes": ["The relaxed crystal is itself among the listed phases, one from the Materials Project, and the Materials Project or the COD lists a sample in its space group.", "No lower state came from starting with parallel spins."]}, "run_times": {"relaxation_and_ground_state": ["The learned potential PET-MAD, first guess at the structure, which DFT may not use (24 atoms): 14 s on 4 vCPUs (Intel Xeon).", "r²SCAN single point, 2 runs (24 atoms): 16 s (150 k-points, light settings) and 22 s (48 k-points, spin-polarised) on 4 vCPUs (AMD EPYC).", "r²SCAN single point, 3 runs (24 atoms): from 8 s (150 k-points, spin-polarised, light settings) to 10 s (360 k-points) on 16 vCPUs (AMD EPYC), summing to 28 s.", "r²SCAN relaxation (24 atoms, 160 k-points, 5 steps): 14 s on 16 vCPUs (AMD EPYC).", "r²SCAN single point with band energies (24 atoms, 210 k-points, bands at 179 k-points): 18 s on 16 vCPUs (AMD EPYC).", "r²SCAN single point with density of states (24 atoms, 120 k-points, 960-point k-mesh for the density of states): 13 s on 16 vCPUs (AMD EPYC).", "r²SCAN+SOC single point with density of states (24 atoms, 120 k-points, 960-point k-mesh for the density of states): 73 s on 16 vCPUs (AMD EPYC).", "Together these used 42 vCPU-minutes."]}}